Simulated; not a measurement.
{"formula": "Ca3RuBr3", "space_group": "P2_1/m", "property": "band gap", "method": {"name": "HSE06, without phonons or spin–orbit coupling", "program": "dft", "known_error": "In our tests HSE06 closed several narrow gaps, of up to 0.3 eV, and an optical one of 0.75 eV. A zero can also be false where the real crystal has a lower symmetry."}, "notes": ["The calculation keeps the crystal's symmetry, so it could miss a gap that needs orbitals or charges to order, or atoms to pair."], "structure": {"cell": {"a": 8.834, "b": 4.132, "c": 11.504, "beta": 93.22}, "sites": [["Ca", "2e", 0.0916, 0.25, 0.3315], ["Ca", "2e", 0.2023, 0.25, 0.8463], ["Ca", "2e", 0.7169, 0.25, 0.8993], ["Ru", "2e", 0.0218, 0.25, 0.0444], ["Br", "2e", 0.1305, 0.25, 0.5999], ["Br", "2e", 0.5494, 0.25, 0.136], ["Br", "2e", 0.683, 0.25, 0.6461]], "relaxed_in": "r²SCAN+rVV10", "starting_structure": "a guess, made by putting other elements into another crystal's structure, and relaxing or resizing it with learned potentials"}, "values": {"band_gap_eV": 0.0}, "ground_state": {"method": "r²SCAN+rVV10", "program": "dft", "energy_above_hull_meV_per_atom": 33, "band_gap_eV": 0.0, "magnetic_order": "none"}, "run_times": {"this_property": ["HSE06 single point with band energies (14 atoms, 48 k-points, bands at 9 k-points): 35 s on 32 vCPUs (Intel Xeon).", "HSE06 single point (14 atoms, 48 k-points): 23 s on 32 vCPUs (Intel Xeon).", "Together these used 31 vCPU-minutes."]}}